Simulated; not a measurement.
{"fragment": "SiCl2", "formula": "SiCl2", "face": "Rh(100)", "about": "Part of a network of reactions for the thermal atomic layer deposition of Rh on itself. The slab was cut from the crystal at rev-vdW-DF2's lattice (a = 3.811 Å), and is 7.6 Å thick, with its lowest 60% of atoms held. In rev-vdW-DF2 its surface energy is 14% above that of the lowest face that was tried, (111). In rev-vdW-DF2's tests of this slab with Cl, CO and an adatom, a finer k-mesh than the energies' moved an energy of adsorption by up to 0.01 eV (0.6%), a wider cell (where the site was the same) by 0.007 eV (0.4%), and more held layers by 0.02 eV (1.1%), where the percentages are of those energies' mean size.", "method": "Plane-wave PAW DFT. rev-vdW-DF2 made the structures and vibrations, from starts that learned potentials proposed, and r²SCAN+rVV10, optB88-vdW and RPBE are single points on those structures. optB88-vdW is close kin to rev-vdW-DF2, so their agreement shows little, and RPBE has no dispersion, so it binds large fragments too weakly. A star marks what is adsorbed. Each fragment is alone in its cell on a clean face, where a film that grows is crowded and rough. Energies are electronic, with no zero-point energy unless they say so. The slab is Rh80, with its lowest 48 atoms held, in a cell of 1.16 nm² by 25 Å, with a dipole correction. Its k-mesh is 2×2 shifted for structures and 3×3 for energies, which are extrapolated from a Gaussian smearing of 0.2 eV. Each energy had a search for lower electronic states. rev-vdW-DF2's also tested for a magnet, and the other methods have spin only where it found one. Free molecules and solids were relaxed in rev-vdW-DF2 too, in cells and meshes of their own, and each method has one cutoff for them and the slab. Atoms count as bonded within 1.22 times the sum of their covalent radii plus 0.1 Å, and hollows of different stacking aren't told apart. Wavenumbers are with the slab held still, so by the reduced mass the stretch of a bond to one of its atoms is too low, by up to about half where that atom is much the lighter.", "search": "The learned potential PET-MAD relaxed 112 starts, which were made by docking it at random sites. It then tried 64 changes to the lowest. Another learned potential relaxed 144 more starts. DFT relaxed 5 of the proposed structures.", "known_errors": ["Against 9 binding energies of H, O and small molecules on Ru, Rh and Ir, derived from measurements, the mean absolute error was 0.33 eV (29% of the mean size) in rev-vdW-DF2, 0.49 (43%) in r²SCAN+rVV10, 0.33 (29%) in optB88-vdW and 0.29 (25%) in RPBE. In rev-vdW-DF2, all of them were too strong. RPBE's error is mostly that of NH₃ and two alkanes, which it binds too weakly or not at all. In rev-vdW-DF2, 7 differences between them of over 0.2 eV (0.61 on average) were 25% off, and 100% had the right sign. So rev-vdW-DF2 missed our pass mark (0.2 eV and 25%, with differences under 50% off and 85% right in sign). Trends between faces are barely tested. No measured case had a halogen, a precursor or a large ligand, or was on Mo or a compound.", "A random 75 early fragments were searched again, about three times as hard and from another seed. In rev-vdW-DF2 that found a state over 0.1 eV lower (3% of a mean formation energy) in 6 of them, by at most 0.8 eV. The larger ones among them had had about 50 to 65 starts on PET-MAD, where later ones have 112."], "first_starts_that_became_something_else_on_PET-MAD": {"SiCl* + Cl*": 90, "2 Cl* + Si*": 15}, "adsorption_energy_eV": {"reaction": "SiCl2(g) → SiCl2*", "rev-vdW-DF2": -3.6, "r²SCAN+rVV10": -4.21, "optB88-vdW": -3.52, "RPBE": -2.64, "range": "1.57 eV, 45% of their mean size (0.69 eV without RPBE)", "signs": "agree"}, "formation_energy_eV": {"reaction": "2 HCl(g) + SiH4(g) → SiCl2* + 3 H2(g)", "rev-vdW-DF2": -3.8, "r²SCAN+rVV10": -4.12, "optB88-vdW": -3.77, "RPBE": -2.72, "range": "1.40 eV, 39% of their mean size (0.35 eV without RPBE)", "signs": "agree"}, "desorption": {"about": "Whole, by detailed balance with an ideal gas, assuming that every collision sticks with no barrier, on 15 sites a nm². It may react sooner. The adsorbate's atoms vibrate harmonically on a rigid slab, with imaginary modes and those under 50 cm⁻¹ raised to that, which understates the entropy of what is loosely bound.", "°C": [200, 300, 400], "rev-vdW-DF2_zero_point_change_on_adsorbing_eV": 0.04, "free_energy_of_adsorption_at_10_Pa_eV": {"rev-vdW-DF2": [-2.29, -2.03, -1.78], "r²SCAN+rVV10": [-2.9, -2.64, -2.39], "optB88-vdW": [-2.21, -1.95, -1.7], "RPBE": [-1.33, -1.07, -0.82]}, "log10_rate_constant_per_s": {"rev-vdW-DF2": [-20.5, -14.0, -9.5], "r²SCAN+rVV10": [-27.0, -19.4, -14.1], "optB88-vdW": [-19.6, -13.3, -8.9], "RPBE": [-10.3, -5.6, -2.3], "range": [16.7, 13.8, 11.8], "range_without_RPBE": [7.4, 6.1, 5.2]}}, "in_rev-vdW-DF2": {"bonded": "Cl to 2 Rh; Si to 2 Rh", "bonds_to_the_slab_Å": {"Cl1–Rh(s)": [2.53, 2.53], "Si2–Rh(s)": [2.28, 2.28]}, "own_bonds_Å": {"Cl1–Si2": 2.28, "Si2–Cl3": 2.06}, "bader_charge_e": 0.36, "bader_charges_e": {"Cl1": -0.57, "Si2": 1.64, "Cl3": -0.71}, "work_function_eV": {"clean": 5.37, "with_it": 5.33}, "d_band_centre_of_the_bonded_atoms_when_clean_eV": -1.69, "largest_move_of_a_slab_atom_Å": 0.1, "wavenumbers_cm-1": "44 55 93 101 161 219 250 308 559", "poses_and_their_eV_above_it_on_the_structures_mesh": [["Cl to 2 Rh; Si to 2 Rh", 0.0], ["Cl to 1 Rh (×2); Si to 4 Rh", 0.16]], "structure_Å": "Cl1 0.00 0.00 2.16; Si2 0.00 2.25 1.79; Cl3 0.01 2.91 3.74; Rh(s) -1.41 0.03 0.07; Rh(s) 1.42 0.03 0.07; Rh(s) -1.38 2.75 0.05; Rh(s) 1.39 2.75 0.05"}, "doubts": ["Some of these results are doubtful; see the notes after them."], "notes_on_the_results": {"doubts": ["In DFT 2 of its 5 starts didn't stay whole, and the lowest of those became SiCl* + Cl*, so this minimum may be a high and short-lived one, whose energy is no guide to how strongly the face binds it."]}, "run_times": ["a search for a fragment's poses with the learned potential PET-MAD (83 atoms): 664 s on 16 vCPUs (AMD EPYC).", "relaxations with a learned potential, and not DFT (83 atoms): 14 s on one shared H100.", "rev-vdW-DF2 relaxation of a slab, 6 runs (80 to 83 atoms): 67 to 869 s each on 16 vCPUs (AMD EPYC, Intel Xeon).", "rev-vdW-DF2 single point on a slab, with a search for lower electronic states, 3 runs (80 to 83 atoms): 36 to 785 s each on 16 vCPUs (AMD EPYC, Intel Xeon).", "r²SCAN+rVV10 single point on a slab, with a search for lower electronic states, 2 runs (80 to 83 atoms): 157 to 198 s each on 16 vCPUs (AMD EPYC).", "optB88-vdW single point on a slab, with a search for lower electronic states, 2 runs (80 to 83 atoms): 129 to 220 s each on 16 vCPUs (Intel Xeon).", "RPBE single point on a slab, with a search for lower electronic states, 2 runs (80 to 83 atoms): 84 to 153 s each on 16 vCPUs (Intel Xeon).", "rev-vdW-DF2 force constants of an adsorbate by finite differences in the DFT code (83 atoms): 300 s on 16 vCPUs (AMD EPYC)."]}